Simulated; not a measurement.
{"formula": "V2O3F3", "space_group": "P1", "property": "refractive index and optical absorption", "method": {"name": "r²SCAN+U by independent particles, moved to HSE06's gap, without excitons, local fields, phonons or spin–orbit coupling", "program": "dft", "known_error": "We have no test on magnets, and in our tests on 54 other crystals with direct gaps over 1.2 eV, it missed the refractive index measured below the gap by 3% on average."}, "notes": ["In a magnet one shift for all transitions is crude, and those within an ion's own shell, which colour many such crystals, are missing.", "The onsets share the error of HSE06's gap. In our tests on seven magnetic oxides of Ti or V, HSE06's gap was 0.9 to 2.2 eV wider than the measured one.", "The remaining notes are on the crystal's structure and ground state.", "r²SCAN+U can choose the wrong magnetic order, or give one to a crystal that really has none.", "A U can give moments to a compound with one d electron that really has none, as it does the metal SrVO₃, and VO₂, whose ions really pair."], "caution": "The crystal's structure or ground state is in some doubt; see the notes after the results.", "values": {"refractive_index_at_long_wavelengths": 2.13, "electronic_permittivity": 4.56, "refractive_index_at_589_nm": 2.33, "refractive_index_at_589_nm_by_polarisation": {"at 44° from b": 1.78, "along a": 2.45, "at 29° from c": 2.67}, "birefringence_at_long_wavelengths": 0.678, "birefringence_at_589_nm": 0.888, "abbe_number": 4.9, "onset_of_direct_absorption_at_1_per_μm_eV": 2.86, "onset_above_band_gap_eV": 0.03, "onset_of_direct_absorption_at_10_per_μm_eV": 2.88, "direct_absorption_at_589_nm_per_μm": 0, "efficiency_of_an_ideal_solar_cell_0.5_μm_thick_by_direct_absorption_percent": 6.2}, "structure": {"cell": {"a": 5.124, "b": 5.16, "c": 9.086, "alpha": 75.01, "beta": 73.62, "gamma": 60.61}, "sites": [["V", "1a", 0, 0, 0], ["V", "1a", 0.1777, 0.2673, 0.2607], ["V", "1a", 0.4041, 0.5366, 0.5001], ["V", "1a", 0.6966, 0.787, 0.7606], ["O", "1a", 0.0856, 0.7062, 0.6203], ["O", "1a", 0.153, 0.0653, 0.1146], ["O", "1a", 0.286, 0.4617, 0.3712], ["O", "1a", 0.3018, 0.8279, 0.8682], ["O", "1a", 0.7423, 0.9483, 0.8753], ["O", "1a", 0.8586, 0.3105, 0.3748], ["F", "1a", 0.4313, 0.8825, 0.3746], ["F", "1a", 0.5014, 0.1437, 0.6175], ["F", "1a", 0.5806, 0.2074, 0.1187], ["F", "1a", 0.6547, 0.5626, 0.6194], ["F", "1a", 0.8913, 0.3818, 0.8722], ["F", "1a", 0.9948, 0.6434, 0.1217]], "relaxed_in": "r²SCAN+U (U = 1 eV on V)", "starting_structure": "a calculated one from the Materials Project"}, "ground_state": {"method": "r²SCAN+U", "program": "dft", "energy_above_hull_meV_per_atom": 21, "magnetic_order": "antiferromagnetic"}, "notes_on_the_results": {"notes": ["Every transition is moved up by 1.35 eV, which makes the least direct gap 2.86 eV, as in HSE06. The band gap in HSE06 is 2.83 eV, and without phonons nothing is absorbed between the two.", "The transition across r²SCAN+U's least direct gap is weak: its Kane energy 2|p|²/m is 0.13 eV, as a mean over polarisations. No transition at that point up to 3.0 eV higher has a mean Kane energy of 1 eV. But absorption is strong just above that gap, so the transition across the least direct gap doesn't describe the edge.", "The polarisations' onsets lie close together: their spread, from where one reaches 1 per μm to where all do, is 0.06 eV.", "Up to 10 eV, the mean ε₂, smoothed by 0.1 eV, has peaks of 7.1 at 3.1 eV and 6.0 at 6.1 eV.", "Sunlight (AM1.5G) offers 2.9 mA/cm² above the band gap of 2.83 eV, of which a film 500 nm thick on a mirror, with no reflection at its front, absorbs 2.7. With only the radiative loss of a perfect absorber with that gap, a film's efficiency would be 6.2%.", "The remaining notes are on the crystal's structure and ground state.", "Another structure of this formula, one from the Materials Project in space group P1 too but with its atoms arranged differently, lies 9 meV per atom below the crystal."]}, "run_times": {"this_property": ["HSE06 single point with band energies (32 atoms, 16 k-points, bands at 2 k-points, spin-polarised): 1.7 min on 16 vCPUs (Intel Xeon).", "r²SCAN+U single point with independent-particle optics (32 atoms, 112 k-points, 56-point k-mesh for the optics, 259 bands, k·p interpolation between the k-points, spin-polarised): 3.6 min on 16 vCPUs (Intel Xeon).", "r²SCAN+U single point with independent-particle optics (32 atoms, 112 k-points, 1 k-point for the optics, 84 empty bands, spin-polarised): 3.1 min on 16 vCPUs (Intel Xeon).", "Together these used 2.2 vCPU-hours."]}}